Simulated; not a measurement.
{"formula": "PbMnSn2Cl8", "space_group": "P-1", "property": "magnetic ordering temperature, exchange couplings and magnons", "method": {"name": "r²SCAN+U+rVV10 (U = 1.7 eV on Mn) fit to collinear orders' energies, with a classical Monte Carlo", "program": "The DFT code and UppASD 6.0.2", "known_error": "On oxides and fluorides with a U it was mostly too low, and came within a quarter of the measured ordering temperature for 7 of 9 in our first test but only 1 of 11 in a second, where it gave 0.1 to 2 times the measured one, and it was far too high for a ferromagnetic iodide."}, "notes": ["These values belong to the calculated collinear order, which may well not be the real one, and another order would have others.", "The couplings are from the energies of collinear orders, with the relaxed crystal held. 14 runs were made, in cells of up to 24 atoms. The k-meshes have 16 to 27 points.", "The model leaves out anisotropy, which can hold a collinear order against a small gain.", "The Curie–Weiss temperature is much rougher than an ordering temperature, and can have the wrong sign where couplings compete.", "A coupling's neighbours are the number of such pairs that an atom of its first site has, on average.", "With the same couplings, quantum spins S would have mean-field and Curie–Weiss temperatures (S + 1)/S times as large as these classical ones.", "With a U the couplings and magnons may still be too strong. Classical spins order too low, which can hide that in the temperature.", "The values leave out spin–orbit coupling.", "The remaining notes are on the crystal's structure and ground state.", "In our tests on five chlorides and bromides, the gap in r²SCAN with a U was up to 1.5 eV too narrow.", "With spin–orbit coupling a gap in r²SCAN+U+rVV10 is usually too narrow, so it needn't be nearer the real one than the gap without.", "r²SCAN+U+rVV10 can choose the wrong magnetic order, or give one to a crystal that really has none."], "caution": "Some of these results are doubtful; see the notes after them.", "structure": {"cell": {"a": 5.966, "b": 6.658, "c": 8.444, "alpha": 88.52, "beta": 92.37, "gamma": 89.07}, "sites": [["Pb", "1a", 0, 0, 0], ["Mn", "1b", 0, 0, 0.5], ["Sn", "2i", 0.5165, 0.48, 0.2652], ["Cl", "2i", 0.2087, 0.8161, 0.2861], ["Cl", "2i", 0.2733, 0.8978, 0.7337], ["Cl", "2i", 0.2242, 0.3137, 0.4513], ["Cl", "2i", 0.2592, 0.3585, 0.0291]], "relaxed_in": "r²SCAN+U+rVV10 (U = 1.7 eV on Mn)", "starting_structure": "a calculated one from the Alexandria database"}, "values": {"neel_temperature_K": null, "mean_field_temperature_K": null, "curie_weiss_temperature_K": -3.4, "model_keeps_the_order": false, "magnon_bandwidth_meV": null, "mean_spins_with_what_they_induce_μB": {"Mn": 5.0}, "chief_couplings": [{"pair": "Mn–Mn", "distance_Å": 5.97, "neighbours": 2, "spins": "opposed", "J_meV": -0.19}, {"pair": "Mn–Mn", "distance_Å": 6.66, "neighbours": 2, "spins": "opposed", "J_meV": -0.09}, {"pair": "Mn–Mn", "distance_Å": 8.44, "neighbours": 2, "spins": "opposed", "J_meV": -0.07}, {"pair": "Mn–Mn", "distance_Å": 8.87, "neighbours": 2, "spins": "parallel", "J_meV": -0.09}]}, "ground_state": {"method": "r²SCAN+U+rVV10", "program": "dft", "energy_above_hull_meV_per_atom": 62, "magnetic_order": "antiferromagnetic"}, "notes_on_the_results": {"notes": ["They are fitted to E = −Σ J e·e over pairs of unit vectors, so a positive J favours parallel spins. There are 4 couplings, out to 8.9 Å, which take in those of longer bonds. The fit misses the energies by 0.01 meV per spin, where those energies span 0.71 meV per spin.", "All of one atom's couplings add up to: Mn +0.52 meV. In such a sum each counts as positive where it favours this order. In the model, parallel spins lie 0.70 meV per spin above this order, with the structure held.", "Cooled in UppASD, the model ends in a spiral or canted state, 0.03 meV per spin below this order. That gain is 9.1% of the cooled state's energy. In that state the Mn–Mn pairs at 6.66 Å that are opposed in this order have a mean cosine of −0.07, and the Mn–Mn pairs at 8.87 Å that are parallel in this order have a mean cosine of −0.38.", "In a classical Monte Carlo (UppASD) the cooled state orders at 1.1 K, against 2.1 K in mean field. Since that state isn't the collinear order that was calculated, neither of its temperatures is given as a value.", "The remaining notes are on the crystal's structure and ground state.", "The crystal's relaxation moved far from the starting structure."]}, "run_times": {"this_property": ["r²SCAN+U+rVV10 single point, 14 runs (24 atoms, spin-polarised): from 5 s (18 k-points) to 8 s (3×3×3 k-mesh) on 16 vCPUs (AMD EPYC), summing to 88 s.", "UppASD, classical Heisenberg Monte Carlo temperature scan with the model's ground state (2 spins and 8 couplings per cell, supercells of some thousands of spins): 87 s on 16 vCPUs (AMD EPYC).", "Together these used 47 vCPU-minutes."]}}